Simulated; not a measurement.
{"formula": "BaMgSi", "space_group": "Pnma", "property": "band gap", "method": {"name": "HSE06, without phonons or spin–orbit coupling, but for the values that name the coupling", "program": "dft"}, "notes": ["The change that spin–orbit coupling makes to the gap is from HSE06 made self-consistent with it."], "caution": "The crystal's structure or ground state is in some doubt; see the notes after the results.", "values": {"band_gap_eV": 0.36, "gap_type": "direct", "valence_top_at": "Γ", "conduction_bottom_at": "Γ", "least_direct_gap_eV": 0.36, "band_gap_with_spin_orbit_eV": 0.35, "least_direct_gap_with_spin_orbit_eV": 0.35}, "structure": {"cell": {"a": 8.227, "b": 4.787, "c": 8.505}, "sites": [["Ba", "4c", 0.0125, 0.25, 0.18], ["Mg", "4c", 0.1411, 0.25, 0.5672], ["Si", "4c", 0.2989, 0.25, 0.8928]], "relaxed_in": "r²SCAN", "starting_structure": "a calculated one from the Open Quantum Materials Database"}, "ground_state": {"method": "r²SCAN", "program": "dft", "energy_above_hull_meV_per_atom": 53, "band_gap_eV": 0.28, "magnetic_order": "none"}, "notes_on_the_results": {"notes": ["The remaining notes are on the crystal's structure and ground state.", "The crystal lies 53 meV per atom above another structure of this formula, a measured one (COD 9008329) in space group P4/nmm."], "on_the_method": {"known_error": "In our tests on 27 semiconductors to which it gave under 1 eV, HSE06 missed the measured gap by 0.2 eV on average."}}, "run_times": {"this_property": ["HSE06 single point with band energies, 7 runs (12 atoms): from 10 s (12 k-points, bands at 5 k-points) to 28 s (54 k-points, bands at 4 k-points) on 16 vCPUs (AMD EPYC), summing to 2.1 min.", "r²SCAN+SOC single point with band energies (12 atoms, 54 k-points, with a search for the band edges over many further k-points): 15 s on 16 vCPUs (AMD EPYC).", "HSE06+SOC single point with band energies, 3 runs (12 atoms, 12 k-points): from 65 s (bands at 1 k-point) to 1.8 min (bands at 5 k-points) on 16 vCPUs (AMD EPYC), summing to 4.5 min.", "Together these used 1.8 vCPU-hours."]}}